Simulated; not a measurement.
{"formula": "MgPtAs", "space_group": "F-43m", "property": "optical response and colour of a metal", "method": {"name": "r²SCAN", "program": "dft", "known_error": "In our tests on 21 metals, its reflectance near 633 nm missed the measured one by 4 percentage points in the median, but by 19 to 28 in copper, TiN and AuAl₂, and in an earlier test by 38 in VN."}, "notes": ["The spectrum is that of independent particles, without local fields or spin–orbit coupling. The free electrons' damping isn't calculated, but taken as 0.1 eV. The transitions between bands are smeared by 0.1 eV, and their lifetimes, which would smooth peaks and dips, are left out.", "A reflectance is a flat surface's at normal incidence, and the colour is that of its mirror reflection in daylight. They and ε are means over polarisations. The film is free-standing and has that mean ε, and the sunlight is AM1.5G. The sphere is far smaller than the wavelength, and a value for a range is a mean over photon energy. The dip is the lowest clear local minimum from 390 to 750 nm, and its place is only rough.", "The lowest plasmon is taken as the first energy at which ε₁ rises through zero with an ε₂ under 2, or under 5 if that zero is sharp. The strongest peak of energy loss can lie far higher. Over 8 eV ε₁ often grazes zero, so the plasmon can be many eV wide, and another zero could have counted. Its energy hasn't been tested against measurement."], "structure": {"cell": {"a": 6.06}, "sites": [["Mg", "4a", 0, 0, 0], ["Pt", "4c", 0.25, 0.25, 0.25], ["As", "4b", 0.5, 0.5, 0.5]], "relaxed_in": "r²SCAN", "starting_structure": "a calculated one from the Alexandria database"}, "values": {"unscreened_plasma_energy_of_free_electrons_eV": 5.94, "lowest_plasmon_eV": 16.78, "interband_onset_eV": null, "reflectance_percent": {"450 nm": 35, "550 nm": 31, "633 nm": 44, "650 nm": 46}, "permittivity_at_633_nm": {"ε1": -1.9, "ε2": 7.5}, "dip_in_reflectance": {"wavelength_nm": 500, "reflectance_percent": 28}, "interband_ε2": {"0.5 eV": 4.0, "0.75 eV": 2.1, "1 eV": 7.1, "1.25 eV": 13, "1.5 eV": 9.9, "2 eV": 6.8, "3 eV": 8.9, "5 eV": 6.9}, "plasmonic_quality_−ε1/ε2_at_633_nm": 0.26, "colour_CIELAB": {"L*": 64, "a*": 12, "b*": 0, "C*": 12}, "sunlight_absorbed_by_an_opaque_piece_percent": 46, "daylight_through_a_10_nm_film_percent": 53, "absorption_of_a_small_sphere_in_water_um2_per_um3": {"400 to 700 nm": 23, "700 to 1350 nm": 11}, "mean_interband_ε2_from_800_to_2500_nm": 7.4}, "ground_state": {"method": "r²SCAN", "program": "dft", "energy_above_hull_meV_per_atom": 95, "magnetic_order": "none"}, "notes_on_the_results": {"notes": ["The mean ε₁ first rises through zero at 2.13 eV, but with an ε₂ of 6.4 that is too damped to count as a plasmon. The lowest zero that is sharp, or has little loss, is the plasmon at 16.78 eV.", "Up to 8 eV, the mean ε₂ of the transitions between bands has 5 peaks, of which the lowest in energy and the most prominent are 13 at 1.2 eV, 8.8 at 3.0 eV, 10 at 5.4 eV and 8.3 at 7.4 eV. It is already over 1 at 0.3 eV, the lowest energy that is looked at, so no onset is given. A clear window, in which it stays under 1 just above the plasmon, is looked for only where the plasmon lies under 5 eV.", "Between 0.5 and 5 eV, a small sphere of it in water absorbs with its most prominent peak at 4.84 eV, where its cross-section for each volume is 50 μm² per μm³ and ε is 1.2 + 7.4i. The sphere's plasmon needs ε₁ near −3.5 and a small ε₂."]}, "run_times": {"this_property": ["r²SCAN single point with independent-particle optics (3 atoms, 10×10×10 k-mesh, 44 bands, k·p interpolation between the k-points): 17 s on 4 vCPUs (Intel Xeon)."]}}